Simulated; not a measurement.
{"subject": "A step of wet etching: the Ge–O bond of GeCl(OH)₂–OGeH₃, attacked in water by HCl, with 3 further water molecules", "context": "The cluster is a free molecule that stands for one site of GeO₂, with no lattice to hold it. The etchant is met in hydrochloric acid and the SC-2 clean. Clusters and etchants are crossed systematically, so this needn't be a workable etch, and one step's rate isn't a film's etch rate.", "cluster_smiles": "[OH][Ge:1]([OH])([Cl])[O:2][GeH3]", "etchant_smiles": "[ClH:3]", "numbered_atoms": "1 is the centre, 2 leaves it, and 3 or an atom like it attacks. Protons on N, O, S and halogens are free to move, so the names are of the starting forms.", "total_charge": 0, "method": {"search": "A learned potential (OrbMol-v2), with a correction for the solvent that we fitted to DFT, searched at random for the complexes, intermediates and saddles, with protons passing directly or by way of the other molecules. It kept only paths on which the named etchant breaks the named bond, though a water may bind the centre too, and which leave the cluster's other bonds whole. So an attack by another of the molecules, on another bond or on a capping group may be faster. Most of that search ran on a quicker network that we taught to copy the potential, which then refined the lowest. All structures are closed shells, so no path by way of radicals, or of the solid's own electrons and holes, was searched.", "structures_and_vibrations": "B3LYP-D4 in PySCF, in a C-PCM continuum of water with SMD's radii (but at least 2 Å for metals), then converged the lowest candidates, followed each saddle downhill to both its ends by relaxations in short steps, and gave the vibrations, by differences of its forces. Its basis is def2-SVP on H to F, and def2-TZVP on heavier atoms without the main groups' f functions, with diffuse functions on N, chalcogens and halogens. Every structure, vibration and energy here is from DFT or beyond. ", "energies": "Final energies are single points by PySCF, in the def2-TZVPD basis with density fitting, in SMD's continuum of water at 25 °C, with SMD18's radii for Br and I and at least 2 Å for each metal. Elements past Kr have def2's scalar-relativistic core potentials, and there is no other relativity, no spin–orbit coupling and no counterpoise correction. The second continuum is C-PCM, with 1.2 times the van der Waals radii (1.32 Å for H, and at least 2.4 Å for metals) and no surface tensions. The values in a vacuum are on the same structures. There most ions with two or more negative charges don't bind their last electrons, which only the basis holds in. CCSD(T) is a composite estimate of its basis limit in a vacuum, with ωB97M-V's solvation energy added: Hartree–Fock in quadruple zeta, MP2's correlation extrapolated from triple and quadruple zeta (both by PySCF), and Psi4's DLPNO-CCSD(T) less its local MP2 in triple zeta, with its normal cut-offs, but for a tight one on pairs and looser ones on triples. The bases are jun-cc-pV(n+d)Z for H, B to F and Al to Cl, cc-pwCVnZ for the d block, and aug-cc-pwCVnZ less its highest diffuse shell for the heavier p block, with core potentials from Cu on. The d block's outer cores and the heavier p block's d shells are correlated, and other cores are frozen. On 14 small reactions of ours, the local approximation was 0.014 eV (0.6% of their mean size) from canonical CCSD(T) on average, and at most 0.04 eV (3%), and bound every complex a little too weakly.", "charges_and_bond_orders": "Charges, Wiberg's bond orders (both in intrinsic atomic orbitals) and frontier levels are ωB97M-V's in SMD. Atoms are numbered by their lines in that point's own structure, and angles are in degrees.", "free_energies": "A free energy adds to each method's energy the zero-point and thermal terms of a rigid rotor and harmonic oscillator, with Grimme's free-rotor entropy for soft modes, at 1 mol/L. Each state is the lowest arrangement that was found for it, with no symmetry number or entropy of conformers, so values are for one bond. Changes of conformer and of hydrogen bonds, the moves of protons away from an intermediate's centre or within the reactants' and products' complexes, and a metal's uptake of water are all taken to be fast.", "barriers_and_rates": "The barrier is the largest rise in free energy along the path, from the separate reactants, their complex, or any intermediate that is reached before that rise's top. B3LYP-D4, with estimated thermal terms, judges which minima off the path are so reached. But where such a minimum seemed deep enough to raise the barrier, and its way in lay within about 30 kJ/mol of that top, ωB97M-V at 25 °C settles it for all methods. Every method's barrier is along the path that is lowest by ωB97M-V, which needn't be its own lowest. Rates are Eyring's, with no tunnelling or recrossing. The continuum is that of pure water at 25 °C at every temperature, which is a rough stand-in for a hot or concentrated bath, and its own entropy is counted in the energy. Bringing molecules together costs a gas's entropy here, so a barrier from the separate reactants probably grows too fast with temperature, by roughly 15 kJ/mol in 100 K, and these rates give no reliable activation energy."}, "known_errors": "These calculations missed their check against measurements, in every method. On 31 measured rates of molecules in water, ωB97M-V's barriers are 13 kJ/mol (17%) off on average, which is over a hundredfold in rate. It orders 49 of 53 clearly different pairs of molecules' rates rightly, but its differences are about as far off as the measured ones are large. Against 19 etch rates of Si, Ge and their compounds, each taken as one site's barrier, it's 27 kJ/mol (30%) off, and orders only 16 of 21 clear pairs rightly, so it doesn't predict selectivities. Its 22 activation energies are 30 kJ/mol (51%) too low on average. No molecule tested an oxidation, fluoride's attack on Si, or any bond of Si or Ge but Si–O, and nothing tested HfO₂, ZrO₂, a low-k film or any III–V compound but AlN. In our own tests, three new searches in place of the one, with an earlier and less thorough way of following them up, moved 102 barriers by 4 kJ/mol (6%) on average, 13 of them by over 10, and by at most 26. Converging and vibrating the structures again in a triple-zeta basis on every atom moved 21 smaller cases' barriers by 1.2 kJ/mol (1.4%) on average, and by at most 4. The forces leave out the grid's response. Adding it, on a finer grid, moved 34 structures' free energies by 0.3 kJ/mol on average (0.4% of a typical barrier), and by at most 3.", "separate_reactants": {"about": "The zero of every level is the cluster alone at 1 mol/L, and the etchant together with its waters at 1 mol/L, each in the continuum. That leaves out the coming together of Cl⁻ and H₃O⁺ from a dilute bath, whose free energy is +22 kJ/mol by ωB97M-V at 1 mol/L, from three waters round each.", "cluster": {"centre": "Ge2", "centre's_charge": 1.62, "centre's_neighbours": [{"atoms": "Ge2–O5", "group": "O(Ge), which leaves", "length_ang": 1.748, "bond_order": 0.82, "charge": -0.94, "hydrogen_bonds_accepted": 0}, {"atoms": "Ge2–O1", "group": "OH", "length_ang": 1.77, "bond_order": 0.79, "charge": -0.86, "hydrogen_bonds_accepted": 0, "angle_from_the_leaving_atom": 114}, {"atoms": "Ge2–O3", "group": "OH", "length_ang": 1.767, "bond_order": 0.79, "charge": -0.86, "hydrogen_bonds_accepted": 0, "angle_from_the_leaving_atom": 112}, {"atoms": "Ge2–Cl4", "group": "Cl", "length_ang": 2.179, "bond_order": 0.82, "charge": -0.36, "hydrogen_bonds_accepted": 0, "angle_from_the_leaving_atom": 109}], "highest_filled_eV": -10.974, "lowest_empty_eV": 0.401}, "etchant_with_its_waters": {"molecules": "Cl⁻ + H₃O⁺ + 2 H₂O", "highest_filled_eV": -9.665}}, "mechanism": "associative: the centre takes a new group, and the bond breaks afterwards", "lowest_path_found": [{"point": "the reactants' complex", "molecules": "Ge₂H₅O₃Cl + Cl⁻ + H₃O⁺ + 2 H₂O", "free_energy_at_25_C_kJ_per_mol": {"ωB97M-V": 11.2, "PBE0-D3(BJ)": 7.3, "r²SCAN-D4": 9.3, "LC-ωPBE-D3(BJ)": 12.6, "ωB97M-V in C-PCM": 26.5}, "energy_without_thermal_terms_by_ωB97M-V_kJ_per_mol": -54.0, "centre": "Ge2", "centre's_charge": 1.6, "centre's_neighbours": [{"atoms": "Ge2–O5", "group": "O(Ge), which leaves", "length_ang": 1.776, "bond_order": 0.74, "charge": -0.9, "hydrogen_bonds_accepted": 1}, {"atoms": "Ge2–O1", "group": "OH", "length_ang": 1.764, "bond_order": 0.81, "charge": -0.87, "hydrogen_bonds_accepted": 0, "angle_from_the_leaving_atom": 109}, {"atoms": "Ge2–O3", "group": "OH", "length_ang": 1.768, "bond_order": 0.79, "charge": -0.87, "hydrogen_bonds_accepted": 0, "angle_from_the_leaving_atom": 111}, {"atoms": "Ge2–Cl4", "group": "Cl", "length_ang": 2.155, "bond_order": 0.88, "charge": -0.33, "hydrogen_bonds_accepted": 0, "angle_from_the_leaving_atom": 110}]}, {"point": "saddle 1", "what": "Between the two ends of its descents, Ge2–Cl7 forms.", "unstable_mode_per_cm": "90i", "that_mode_mostly_changes": ["Ge2–Cl7"], "free_energy_at_25_C_kJ_per_mol": {"ωB97M-V": 32.4, "PBE0-D3(BJ)": 32.7, "r²SCAN-D4": 31.7, "LC-ωPBE-D3(BJ)": 37.9, "ωB97M-V in C-PCM": 29.1}, "energy_without_thermal_terms_by_ωB97M-V_kJ_per_mol": -33.1, "centre": "Ge2", "centre's_charge": 1.52, "centre's_neighbours": [{"atoms": "Ge2–O5", "group": "O(Ge), which leaves", "length_ang": 1.8, "bond_order": 0.69, "charge": -0.9, "hydrogen_bonds_accepted": 1}, {"atoms": "Ge2–O1", "group": "OH", "length_ang": 1.791, "bond_order": 0.74, "charge": -0.82, "hydrogen_bonds_accepted": 1, "angle_from_the_leaving_atom": 98}, {"atoms": "Ge2–O3", "group": "OH", "length_ang": 1.789, "bond_order": 0.75, "charge": -0.82, "hydrogen_bonds_accepted": 1, "angle_from_the_leaving_atom": 97}, {"atoms": "Ge2–Cl4", "group": "Cl", "length_ang": 2.18, "bond_order": 0.83, "charge": -0.33, "hydrogen_bonds_accepted": 0, "angle_from_the_leaving_atom": 101}, {"atoms": "Ge2–Cl7", "group": "Cl", "length_ang": 2.792, "bond_order": 0.27, "charge": -0.72, "hydrogen_bonds_accepted": 0, "angle_from_the_leaving_atom": 172}]}, {"point": "intermediate 1", "what": "an adduct", "molecules": "Ge₂H₅O₃Cl₂⁻ + H₃O⁺ + 2 H₂O", "free_energy_at_25_C_kJ_per_mol": {"ωB97M-V": 23.2, "PBE0-D3(BJ)": 24.2, "r²SCAN-D4": 22.1, "LC-ωPBE-D3(BJ)": 27.8, "ωB97M-V in C-PCM": 23.6}, "energy_without_thermal_terms_by_ωB97M-V_kJ_per_mol": -41.7, "centre": "Ge2", "centre's_charge": 1.49, "centre's_neighbours": [{"atoms": "Ge2–O5", "group": "O(Ge), which leaves", "length_ang": 1.796, "bond_order": 0.7, "charge": -0.89, "hydrogen_bonds_accepted": 1}, {"atoms": "Ge2–O1", "group": "OH", "length_ang": 1.797, "bond_order": 0.76, "charge": -0.85, "hydrogen_bonds_accepted": 0, "angle_from_the_leaving_atom": 120}, {"atoms": "Ge2–O3", "group": "OH", "length_ang": 1.81, "bond_order": 0.72, "charge": -0.82, "hydrogen_bonds_accepted": 1, "angle_from_the_leaving_atom": 117}, {"atoms": "Ge2–Cl4", "group": "Cl", "length_ang": 2.393, "bond_order": 0.55, "charge": -0.51, "hydrogen_bonds_accepted": 1, "angle_from_the_leaving_atom": 91}, {"atoms": "Ge2–Cl7", "group": "Cl", "length_ang": 2.342, "bond_order": 0.59, "charge": -0.51, "hydrogen_bonds_accepted": 0, "angle_from_the_leaving_atom": 93}]}, {"point": "saddle 2", "what": "Between the two ends of its descents, H22 moves from O9 to O5.", "unstable_mode_per_cm": "605i", "that_mode_mostly_changes": ["O9–H22", "O5–H22"], "free_energy_at_25_C_kJ_per_mol": {"ωB97M-V": 21.5, "PBE0-D3(BJ)": 21.1, "r²SCAN-D4": 17.8, "LC-ωPBE-D3(BJ)": 25.2, "ωB97M-V in C-PCM": 15.9}, "energy_without_thermal_terms_by_ωB97M-V_kJ_per_mol": -35.2, "note": "By ωB97M-V, with the thermal terms, it lies under a neighbouring minimum, and so is no barrier from that side.", "centre": "Ge2", "centre's_charge": 1.46, "centre's_neighbours": [{"atoms": "Ge2–O5", "group": "OH(Ge), which leaves", "length_ang": 1.889, "bond_order": 0.54, "charge": -0.84, "hydrogen_bonds_accepted": 0}, {"atoms": "Ge2–O1", "group": "OH", "length_ang": 1.806, "bond_order": 0.72, "charge": -0.82, "hydrogen_bonds_accepted": 1, "angle_from_the_leaving_atom": 90}, {"atoms": "Ge2–O3", "group": "OH", "length_ang": 1.803, "bond_order": 0.72, "charge": -0.82, "hydrogen_bonds_accepted": 1, "angle_from_the_leaving_atom": 89}, {"atoms": "Ge2–Cl4", "group": "Cl", "length_ang": 2.206, "bond_order": 0.79, "charge": -0.35, "hydrogen_bonds_accepted": 0, "angle_from_the_leaving_atom": 92}, {"atoms": "Ge2–Cl7", "group": "Cl", "length_ang": 2.399, "bond_order": 0.57, "charge": -0.53, "hydrogen_bonds_accepted": 0, "angle_from_the_leaving_atom": 177}], "other_changing_bonds": [{"atoms": "O5–H22", "length_ang": 1.205, "bond_order": 0.42}, {"atoms": "O9–H22", "length_ang": 1.215, "bond_order": 0.41}]}, {"point": "intermediate 2", "what": "an adduct", "molecules": "Ge₂H₆O₃Cl₂ + 3 H₂O", "free_energy_at_25_C_kJ_per_mol": {"ωB97M-V": 13.5, "PBE0-D3(BJ)": 19.1, "r²SCAN-D4": 18.9, "LC-ωPBE-D3(BJ)": 18.1, "ωB97M-V in C-PCM": 9.1}, "energy_without_thermal_terms_by_ωB97M-V_kJ_per_mol": -45.0, "centre": "Ge2", "centre's_charge": 1.45, "centre's_neighbours": [{"atoms": "Ge2–O5", "group": "OH(Ge), which leaves", "length_ang": 1.946, "bond_order": 0.45, "charge": -0.78, "hydrogen_bonds_accepted": 0}, {"atoms": "Ge2–O1", "group": "OH", "length_ang": 1.801, "bond_order": 0.72, "charge": -0.82, "hydrogen_bonds_accepted": 1, "angle_from_the_leaving_atom": 87}, {"atoms": "Ge2–O3", "group": "OH", "length_ang": 1.79, "bond_order": 0.75, "charge": -0.85, "hydrogen_bonds_accepted": 0, "angle_from_the_leaving_atom": 85}, {"atoms": "Ge2–Cl4", "group": "Cl", "length_ang": 2.197, "bond_order": 0.8, "charge": -0.36, "hydrogen_bonds_accepted": 0, "angle_from_the_leaving_atom": 90}, {"atoms": "Ge2–Cl7", "group": "Cl", "length_ang": 2.34, "bond_order": 0.62, "charge": -0.49, "hydrogen_bonds_accepted": 0, "angle_from_the_leaving_atom": 176}]}, {"point": "saddle 3", "what": "Between the two ends of its descents, Ge2–O5 breaks.", "unstable_mode_per_cm": "89i", "that_mode_mostly_changes": ["Ge2–O5"], "free_energy_at_25_C_kJ_per_mol": {"ωB97M-V": 28.3, "PBE0-D3(BJ)": 35.8, "r²SCAN-D4": 35.6, "LC-ωPBE-D3(BJ)": 35.4, "ωB97M-V in C-PCM": 22.8}, "energy_without_thermal_terms_by_ωB97M-V_kJ_per_mol": -30.9, "centre": "Ge2", "centre's_charge": 1.43, "centre's_neighbours": [{"atoms": "Ge2–O5", "group": "OH(Ge), which leaves", "length_ang": 2.48, "bond_order": 0.17, "charge": -0.83, "hydrogen_bonds_accepted": 0}, {"atoms": "Ge2–O1", "group": "OH", "length_ang": 1.766, "bond_order": 0.79, "charge": -0.84, "hydrogen_bonds_accepted": 1, "angle_from_the_leaving_atom": 84}, {"atoms": "Ge2–O3", "group": "OH", "length_ang": 1.776, "bond_order": 0.79, "charge": -0.85, "hydrogen_bonds_accepted": 0, "angle_from_the_leaving_atom": 75}, {"atoms": "Ge2–Cl4", "group": "Cl", "length_ang": 2.204, "bond_order": 0.79, "charge": -0.39, "hydrogen_bonds_accepted": 0, "angle_from_the_leaving_atom": 172}, {"atoms": "Ge2–Cl7", "group": "Cl", "length_ang": 2.175, "bond_order": 0.83, "charge": -0.32, "hydrogen_bonds_accepted": 0, "angle_from_the_leaving_atom": 84}]}, {"point": "the products' complex", "molecules": "GeH₂O₂Cl₂ + GeH₄O + 3 H₂O", "free_energy_at_25_C_kJ_per_mol": {"ωB97M-V": 15.5, "PBE0-D3(BJ)": 12.4, "r²SCAN-D4": 16.5, "LC-ωPBE-D3(BJ)": 16.6, "ωB97M-V in C-PCM": 14.3}, "energy_without_thermal_terms_by_ωB97M-V_kJ_per_mol": -37.9, "centre": "Ge2", "centre's_charge": 1.44, "centre's_neighbours": [{"atoms": "Ge2–O5", "group": "OH(Ge), which leaves", "length_ang": 3.622, "bond_order": 0, "charge": -0.81, "hydrogen_bonds_accepted": 2}, {"atoms": "Ge2–O1", "group": "OH", "length_ang": 1.764, "bond_order": 0.8, "charge": -0.85, "hydrogen_bonds_accepted": 1}, {"atoms": "Ge2–O3", "group": "OH", "length_ang": 1.755, "bond_order": 0.83, "charge": -0.87, "hydrogen_bonds_accepted": 0}, {"atoms": "Ge2–Cl4", "group": "Cl", "length_ang": 2.161, "bond_order": 0.87, "charge": -0.32, "hydrogen_bonds_accepted": 0}, {"atoms": "Ge2–Cl7", "group": "Cl", "length_ang": 2.163, "bond_order": 0.86, "charge": -0.33, "hydrogen_bonds_accepted": 0}]}], "barrier": {"at_25_C_kJ_per_mol": {"ωB97M-V": 32.4, "PBE0-D3(BJ)": 35.8, "r²SCAN-D4": 35.6, "LC-ωPBE-D3(BJ)": 37.9, "ωB97M-V in C-PCM": 29.1}, "range_over_the_methods_kJ_per_mol": 8.8, "that_range_as_percent_of_ωB97M-V's_barrier": 27, "by_ωB97M-V_it_runs": "from the separate reactants to saddle 1", "its_parts_by_ωB97M-V_kJ_per_mol": {"energy_in_a_vacuum": -92.6, "the_continuum": 59.5, "zero_point_energy": 11.5, "thermal_enthalpy": -0.8, "minus_T_times_entropy": 54.9}, "the_same_rise_by_the_structures'_B3LYP-D4_kJ_per_mol": 26.1}, "rates": [{"celsius": 25, "barrier_by_ωB97M-V_kJ_per_mol": 32.4, "log10_of_the_rate_per_second_with_1_mol_per_L_of_etchant_with_its_parts_together": {"ωB97M-V": 7.1, "PBE0-D3(BJ)": 6.5, "r²SCAN-D4": 6.5, "LC-ωPBE-D3(BJ)": 6.2, "ωB97M-V in C-PCM": 7.7}}, {"celsius": 80, "barrier_by_ωB97M-V_kJ_per_mol": 42.9, "log10_of_the_rate_per_second_with_1_mol_per_L_of_etchant_with_its_parts_together": {"ωB97M-V": 6.5, "PBE0-D3(BJ)": 6.2, "r²SCAN-D4": 6.2, "LC-ωPBE-D3(BJ)": 5.7, "ωB97M-V in C-PCM": 7.0}}], "net_reaction": {"about": "That bond's reaction with the neutral reagent, between separate molecules in the continuum with no explicit water, each at 1 mol/L but for water, which is pure. Against eight measured equilibria, ωB97M-V's net reactions are 28 kJ/mol (109%) too favourable for the four in which HF replaces a borate's OH, and 6 (47%) off on average for the rest.", "smiles": "Cl + [OH][Ge]([OH])([Cl])[O][GeH3] >> [OH][GeH3] + [OH][Ge]([OH])([Cl])[Cl]", "free_energy_at_25_C_kJ_per_mol": {"ωB97M-V": -25.4, "PBE0-D3(BJ)": -30.9, "r²SCAN-D4": -27.3, "LC-ωPBE-D3(BJ)": -22.9, "CCSD(T)": -22.5, "ωB97M-V in C-PCM": -19.0}, "energy_without_thermal_terms_by_ωB97M-V_kJ_per_mol": -23.3}, "other_saddles_or_held_points": {"about": "These are the structures' own B3LYP-D4 energies, with no thermal terms, above the reactants' complex. None is on the paths above.", "list": [{"between": ["the reactants' complex", "intermediate 2"], "is_a_saddle": true, "energy_kJ_per_mol": 39.3, "changing_bonds_ang": ["Ge–Cl 2.84", "O–H 1.48", "O–H 1.04"]}, {"between": ["intermediate 2", "an adduct"], "is_a_saddle": true, "energy_kJ_per_mol": 49.1, "changing_bonds_ang": ["Ge–O 2.78"]}, {"between": ["the products' complex", "an adduct"], "is_a_saddle": true, "energy_kJ_per_mol": 57.3, "changing_bonds_ang": ["Ge–O 2.42"]}]}, "starts_in_the_search": 10205, "series": ["Ge–OGeH₃, with OH or Cl on the centre, in which what changes is the number of Cl groups on the centre", "GeCl(OH)₂–OGeH₃ with each etchant"], "structures_ang": {"the separate cluster": ["O -0.994 -0.337 2.290", "Ge -0.953 -0.440 0.524", "O -1.861 -1.930 0.244", "Cl -1.999 1.265 -0.340", "O 0.660 -0.528 -0.144", "Ge 1.703 0.729 -0.987", "H -0.511 0.433 2.636", "H -1.885 -2.186 -0.693", "H 1.731 1.970 -0.084", "H 1.052 1.004 -2.349", "H 3.057 0.020 -1.094"], "the reactants' complex": ["O -1.053 -1.674 -1.894", "Ge 0.002 -0.269 -2.047", "O 1.711 -0.570 -1.713", "Cl -0.087 0.328 -4.116", "O -0.640 1.033 -1.024", "Ge 0.070 2.724 -0.747", "Cl 2.174 -1.764 1.125", "O -0.841 -2.400 0.749", "O 0.681 0.605 2.506", "O -1.461 0.061 1.263", "H -1.030 -2.038 -0.974", "H 1.859 -0.936 -0.800", "H 0.363 3.292 -2.140", "H -1.063 3.436 -0.006", "H 1.331 2.528 0.104", "H 1.260 -0.097 2.114", "H -1.193 -3.188 1.192", "H 0.132 -2.371 0.935", "H 1.035 1.442 2.162", "H -0.631 0.334 1.831", "H -1.269 0.464 0.353", "H -1.350 -0.941 1.127"], "saddle 1": ["O 1.607 1.092 -0.606", "Ge 0.512 -0.053 -1.441", "O -1.202 0.343 -1.765", "Cl 1.465 -1.382 -2.882", "O 0.226 -1.180 -0.067", "Ge 1.058 -2.761 0.356", "Cl 0.765 1.960 -3.359", "O -2.805 1.009 0.370", "O -0.946 0.054 1.844", "O 0.811 1.915 1.899", "H 1.788 1.830 -1.220", "H -1.215 1.030 -2.459", "H 0.518 -3.824 -0.609", "H 2.569 -2.538 0.211", "H 0.618 -2.988 1.807", "H -0.278 0.824 1.983", "H -3.625 0.490 0.362", "H -2.335 0.780 -0.469", "H -1.759 0.453 1.356", "H 1.199 1.684 1.020", "H 1.524 1.784 2.544", "H -0.492 -0.522 1.124"], "intermediate 1": ["O -0.465 -2.970 -1.376", "Ge -0.149 -1.251 -0.958", "O -0.419 0.124 -2.102", "Cl -2.449 -1.108 -0.317", "O 0.368 -0.827 0.709", "Ge 1.611 -1.725 1.734", "Cl 2.055 -1.395 -1.738", "O 0.121 1.694 1.131", "O -2.448 1.732 1.231", "O 0.744 2.456 -1.228", "H 0.346 -3.362 -1.743", "H -1.360 0.371 -2.092", "H 2.937 -0.970 1.583", "H 1.027 -1.617 3.148", "H 1.667 -3.163 1.209", "H -2.604 0.894 0.746", "H -0.894 1.813 1.193", "H 0.250 0.682 1.026", "H -2.868 2.420 0.689", "H 1.700 2.480 -1.391", "H 0.412 2.083 0.221", "H 0.417 1.637 -1.676"], "saddle 2": ["O 1.721 0.987 -0.444", "Ge 0.603 0.089 -1.541", "O -1.157 0.444 -1.707", "Cl 1.443 -1.507 -2.813", "O 0.206 -1.121 -0.145", "Ge 1.186 -2.593 0.405", "Cl 1.042 1.727 -3.238", "O -2.969 0.915 0.303", "O -0.997 -0.151 1.716", "O 0.879 1.679 2.093", "H 2.119 1.740 -0.912", "H -1.291 1.107 -2.405", "H 0.776 -2.728 1.875", "H 0.725 -3.769 -0.460", "H 2.664 -2.240 0.217", "H -0.391 0.600 1.983", "H -3.746 0.343 0.200", "H -2.411 0.744 -0.493", "H -1.815 0.267 1.318", "H 1.229 1.509 1.186", "H 0.592 2.605 2.087", "H -0.412 -0.645 0.774"], "intermediate 2": ["O 0.216 1.509 -1.168", "Ge 1.729 0.532 -1.146", "O 1.920 -1.067 -1.928", "Cl 3.321 1.259 0.182", "O 0.945 -0.468 0.328", "Ge 0.208 -2.186 0.306", "Cl 2.569 1.652 -3.021", "O -2.532 0.604 1.901", "O 0.112 0.881 2.343", "O -2.291 0.417 -0.811", "H 0.247 2.188 -1.862", "H 2.290 -0.976 -2.821", "H -0.678 -2.255 -0.939", "H 1.407 -3.134 0.279", "H -0.573 -2.207 1.623", "H 0.328 1.823 2.262", "H -2.504 0.484 0.917", "H -2.837 -0.247 2.252", "H -0.879 0.826 2.247", "H -2.250 -0.506 -1.104", "H -1.384 0.770 -0.967", "H 0.636 0.098 1.126"], "saddle 3": ["O -0.551 1.794 0.060", "Ge -1.545 0.918 1.228", "O -0.816 0.075 2.611", "Cl -2.358 2.636 2.345", "O -0.459 -1.092 0.263", "Ge -1.133 -2.515 -0.675", "Cl -3.353 0.035 0.404", "O 2.158 1.930 0.799", "O 2.055 -0.417 -0.587", "O 0.170 0.680 -2.274", "H -0.358 1.316 -0.798", "H -0.426 -0.746 2.254", "H 0.074 -3.406 -1.004", "H -2.123 -3.181 0.286", "H -1.816 -1.972 -1.938", "H 2.247 1.842 1.760", "H 1.190 2.004 0.641", "H 0.501 1.382 -2.856", "H 2.822 -1.008 -0.554", "H 2.277 0.377 -0.038", "H 0.471 -0.893 -0.009", "H 0.972 0.240 -1.917"], "the products' complex": ["O 0.530 1.897 1.331", "Ge -1.019 1.334 1.958", "O -1.893 0.241 0.898", "Cl -2.364 2.978 2.361", "O -0.159 -1.339 -0.330", "Ge -0.468 -3.145 -0.345", "Cl -0.549 0.402 3.852", "O 2.096 -0.399 0.850", "O -0.395 0.378 -2.425", "O 0.314 2.679 -1.168", "H 0.454 2.227 0.376", "H -1.259 -0.391 0.436", "H -0.485 -3.620 1.116", "H -1.835 -3.261 -1.026", "H 0.663 -3.796 -1.155", "H 2.807 -0.215 0.216", "H 1.695 0.476 1.047", "H 0.095 1.858 -1.684", "H 0.198 0.102 -3.140", "H -0.295 -0.313 -1.722", "H 0.711 -1.087 0.082", "H 1.157 2.995 -1.528"]}, "run_times": ["search by a learned potential (OrbMol-v2) plus a model of solvation, 3 runs (11 to 22 atoms): 62 to 1,228 s each on 16 vCPUs (AMD EPYC).", "convergence of saddles, with the descents to their ends, by B3LYP-D4 in C-PCM water, in PySCF, 6 runs (22 atoms): 516 to 888 s each on 8 vCPUs (AMD EPYC, Intel Xeon).", "relaxation of the lowest candidates by B3LYP-D4 in C-PCM water, in PySCF, 5 runs (22 atoms): 88 to 584 s each on 8 vCPUs (AMD EPYC).", "vibrations by B3LYP-D4 in C-PCM water, in PySCF, 8 runs (11 to 22 atoms): 120 to 867 s each on 16 vCPUs (AMD EPYC, Intel Xeon).", "def2-TZVPD single points in PySCF, in four functionals in SMD water, and in ωB97M-V also in C-PCM and a vacuum, 15 runs (2 to 22 atoms): 9 to 1,179 s each on 4 vCPUs (AMD EPYC, Intel Xeon).", "relaxation of the lowest candidates by B3LYP-D4 in C-PCM water, in PySCF, 5 runs (2 to 11 atoms): 16 to 324 s each on 4 vCPUs (AMD EPYC).", "vibrations by B3LYP-D4 in C-PCM water, in PySCF, 4 runs (2 to 11 atoms): 7 to 170 s each on 4 vCPUs (AMD EPYC).", "search by a learned potential (OrbMol-v2) plus a model of solvation, 3 runs (2 to 7 atoms): 9 to 124 s each on 4 vCPUs (AMD EPYC)."]}